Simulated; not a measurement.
{"formula": "FeAt2", "space_group": "Ibam", "property": "magnetic ordering temperature, exchange couplings and magnons", "method": {"name": "r²SCAN+rVV10 fit to collinear orders' energies, with a classical Monte Carlo", "program": "The DFT code and UppASD 6.0.2", "known_error": "On insulators in our tests, it came within a quarter of the measured ordering temperature for 8 of 17, and was mostly too high."}, "notes": ["These values belong to the calculated collinear order, which may well not be the real one, and another order would have others.", "The couplings are from the energies of collinear orders, with the relaxed crystal held. 14 runs were made, in cells of up to 24 atoms. The k-meshes have 12 to 48 points.", "The Curie–Weiss temperature is much rougher than an ordering temperature, and can have the wrong sign where couplings compete.", "A coupling's neighbours are the number of such pairs that an atom of its first site has, on average.", "With the same couplings, quantum spins S would have mean-field and Curie–Weiss temperatures (S + 1)/S times as large as these classical ones.", "For Cr, Mn, Fe and Ni, r²SCAN's couplings are about 1.2 to 2.2 times too strong (judging by Alaei et al., arXiv:2504.15764). Classical spins order too low, which partly hides that in the temperature.", "The values leave out spin–orbit coupling.", "The remaining notes are on the crystal's structure and ground state.", "Nearly all the compounds of At from which the hull is built are copies of like elements' compounds, so a missing competing phase is likelier than usual.", "Spin–orbit coupling, left out unless a result names it, is strong in At. In our r²SCAN tests it raised four astatides' formation energies by 0.2 eV per At atom, lowered KAtF₄'s by as much, and narrowed the astatides' gaps by up to 0.9 eV.", "Without a U, the gap in r²SCAN+rVV10 of a compound with moments on an open d shell can be several times too narrow.", "r²SCAN+rVV10 can choose the wrong magnetic order, or give one to a crystal that really has none."], "caution": "Some of these results are doubtful; see the notes after them.", "structure": {"cell": {"a": 6.31, "b": 12.537, "c": 5.779}, "sites": [["Fe", "4a", 0, 0, 0.25], ["At", "8j", 0.256, 0.1288, 0]], "relaxed_in": "r²SCAN+rVV10", "starting_structure": "a guess, made by putting other elements into another crystal's structure, with its cell estimated from like compounds, by learned potentials and a fit to DFT's volumes"}, "values": {"neel_temperature_K": 333, "mean_field_temperature_K": 1260, "curie_weiss_temperature_K": 1130, "model_keeps_the_order": null, "magnon_bandwidth_meV": null, "mean_spins_with_what_they_induce_μB": {"Fe": 4.0}, "chief_couplings": [{"pair": "Fe–Fe", "distance_Å": 2.89, "neighbours": 2, "spins": "parallel", "J_meV": 112.4}, {"pair": "Fe–Fe", "distance_Å": 5.78, "neighbours": 2, "spins": "parallel", "J_meV": 44.8}, {"pair": "Fe–Fe", "distance_Å": 6.94, "neighbours": 4, "spins": "opposed", "J_meV": -2.1}, {"pair": "Fe–Fe", "distance_Å": 7.02, "neighbours": 4, "spins": "half opposed", "J_meV": -3.3}]}, "ground_state": {"method": "r²SCAN+rVV10", "program": "dft", "energy_above_hull_meV_per_atom": 0, "magnetic_order": "antiferromagnetic"}, "notes_on_the_results": {"notes": ["They are fitted to E = −Σ J e·e over pairs of unit vectors, so a positive J favours parallel spins. There are 5 couplings, out to 7.0 Å, which take in those of longer bonds. Of the couplings, 1 is too small to tell from none, and taken as none. The fit misses the energies by 2.5 meV per spin, where those energies span 230 meV per spin. So large a misfit could hide weak couplings that matter, so the results are rough.", "All of one atom's couplings add up to: Fe +323 meV. In such a sum each counts as positive where it favours this order. In the model, parallel spins lie 15 meV per spin above this order, with the structure held.", "Cooled in UppASD, the model ends in a spiral or canted state, 1.3 meV per spin below this order. That gain is 0.8% of the cooled state's energy. In that state the Fe–Fe pairs at 7.02 Å that are parallel in this order have a mean cosine of −0.50, and the Fe–Fe pairs at 7.02 Å that are opposed in this order have a mean cosine of −0.34. The gain is under twice what the fit misses its own energies by, so it doesn't show which state is really lower.", "In a classical Monte Carlo (UppASD) the cooled state orders at 333 K, against 1260 K in mean field. That state isn't the collinear order that was calculated, but is nearly level with it and has no net moment either, so its temperatures are taken for the crystal's. In one direction its order has next to no stiffness, since its layers or chains are hardly coupled or since couplings cancel, and a lone layer or chain of such spins never quite orders. So the Monte Carlo's figure is only an estimate: the temperature at which the order spreads across the finite sample that was simulated, or across one of its layers. Whether and where the real crystal orders would depend on its anisotropy and on quantum fluctuations, which are left out.", "The remaining notes are on the crystal's structure and ground state.", "The crystal's relaxation moved far from the starting structure.", "The ground state's band edges weren't searched for again with spin–orbit coupling, so its gap with that may be too wide."]}, "run_times": {"this_property": ["r²SCAN+rVV10 single point, 10 runs (spin-polarised): from 53 s (6 atoms, 48 k-points) to 2.0 min (12 atoms, 24 k-points) on 4 vCPUs (Intel Xeon), summing to 16 min.", "r²SCAN+rVV10 single point, 4 runs (spin-polarised): from 47 s (12 atoms, 24 k-points) to 78 s (24 atoms, 12 k-points) on 16 vCPUs (Intel Xeon), summing to 4.0 min.", "UppASD, classical Heisenberg Monte Carlo temperature scan with the model's ground state (4 spins and 24 couplings per cell, supercells of some thousands of spins): 93 s on 16 vCPUs (AMD EPYC).", "Together these used 2.5 vCPU-hours."]}}